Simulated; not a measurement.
{"formula": "VNi6Cu", "space_group": "P-6m2", "property": "plasma frequency and Fermi velocity", "method": {"name": "r²SCAN", "program": "The DFT code and BoltzTraP2 26.3.1", "known_error": "In our tests on 28 metals, its plasma frequencies missed the measured ones by 13% in the median and were mostly too high, most of all in the magnets Fe and FeSn, at 1.7 and 2.6 times the measured."}, "notes": ["BoltzTraP2 interpolated the bands from 1368 irreducible k-points. The sums over the Fermi surface are at 300 K, without spin–orbit coupling, averaged over magnetic domains. The plasma frequency is Drude's, unscreened. All electrons are taken to have one mean free path λ, which isn't calculated. Correlations that make electrons heavier are left out.", "These are the figures of the magnetic order that is given, and can change much with that order."], "caution": "The crystal's structure or ground state is in some doubt; see the notes after the results.", "values": {"plasma_frequency_eV": 2.43, "rms_fermi_velocity_1e5_m_per_s": 1.73, "resistivity_times_mean_free_path_1e-16_ohm_m2": 16.1, "lowest_plasma_frequency_eV": 2.29, "highest_plasma_frequency_eV": 2.68, "resistivity_times_mean_free_path_along_best_axis_1e-16_ohm_m2": 11.4, "resistivity_times_mean_free_path_along_worst_axis_1e-16_ohm_m2": 20.3}, "structure": {"cell": {"a": 4.987, "c": 4}, "sites": [["V", "1a", 0, 0, 0], ["Ni", "3j", 0.5004, 0.4996, 0], ["Ni", "3k", 0.8319, 0.1681, 0.5], ["Cu", "1d", "1/3", "2/3", 0.5]], "relaxed_in": "r²SCAN", "starting_structure": "a calculated one from the Alexandria database"}, "ground_state": {"method": "r²SCAN", "program": "dft", "energy_above_hull_meV_per_atom": 67, "magnetic_order": "antiferromagnetic", "kind_of_order_is_decided_in_this_method": false}, "notes_on_the_results": {"notes": ["The plasma frequency is 2.29 eV in the ab plane and 2.68 along c, with a root mean square of 2.43. On their own k-mesh, these sums have 0.81 states per eV and atom at the Fermi level.", "The resistivity times λ is 20.3 × 10⁻¹⁶ Ω m² in the ab plane and 11.4 along c, with a harmonic mean of 16.1.", "The remaining notes are on the crystal's structure and ground state.", "The magnetic order is undecided, since the lowest states are too close to rank with confidence. DFT often gives a metal weak moments that the real one lacks, so this one's may not be real."]}, "run_times": {"this_property": ["r²SCAN single point with band energies, 15 runs (16 atoms, 600 k-points, spin-polarised): from 53 s (bands at 160 k-points) to 3.4 min (bands at 273 k-points) on 16 vCPUs, summing to 30 min.", "BoltzTraP2, band interpolation and Boltzmann transport, 4 runs (16 atoms): from 13 s (32 bands, 90 irreducible k-points) to 27 s (30 bands, 1,368 irreducible k-points) on 4 vCPUs (AMD EPYC), summing to 68 s.", "Together these used 8.2 vCPU-hours."]}}